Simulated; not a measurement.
{"formula": "K2Tl3AgBr6", "space_group": "C2/m", "property": "refractive index and optical absorption", "method": {"name": "r²SCAN+rVV10 by independent particles, moved to HSE06's gap, without excitons, local fields, phonons or spin–orbit coupling", "program": "dft", "known_error": "In our tests on 54 crystals with direct gaps over 1.2 eV, it missed the refractive index measured below the gap by 3% on average, while Abbe numbers were about a quarter too high, and absorption near the edge was often only half the measured."}, "notes": ["If p, d or f levels of Tl form a band edge, spin–orbit coupling mixes them, which can brighten a weak or forbidden transition, though not one that parity forbids, and can shrink the spread between polarisations.", "The onsets share the error of HSE06's gap. In our tests on 80 compounds of Cu or Ag, HSE06 missed the measured gap by 0.35 eV on average, and was usually too narrow.", "In our tests on five halides of Tl or Pb, HSE06's gap with the coupling was 0.4 to 1.0 eV narrower than the measured one.", "Coordinates of k are in the reciprocal axes of the conventional cell.", "The remaining notes are on the crystal's structure and ground state.", "r²SCAN+rVV10 puts Cu's and Ag's filled d levels too high, so such a compound's gap is typically 1 to 2 eV too narrow, and can close.", "With spin–orbit coupling a gap in r²SCAN+rVV10 is usually too narrow, so it needn't be nearer the real one than the gap without."], "caution": "Some of these results are doubtful; see the notes after them.", "values": {"refractive_index_at_long_wavelengths": 2.0, "electronic_permittivity": 3.99, "refractive_index_at_589_nm": 2.07, "refractive_index_at_589_nm_by_polarisation": {"at 11° from a": 2.05, "along b": 2.06, "at 30° from c": 2.11}, "birefringence_at_long_wavelengths": 0.046, "birefringence_at_589_nm": 0.057, "abbe_number": 18, "onset_of_direct_absorption_at_1_per_μm_eV": 3.93, "onset_above_band_gap_eV": 0.45, "onset_of_direct_absorption_at_10_per_μm_eV": 4.18, "direct_absorption_at_589_nm_per_μm": 0, "efficiency_of_an_ideal_solar_cell_0.5_μm_thick_by_direct_absorption_percent": 0.2}, "structure": {"cell": {"a": 7.822, "b": 13.319, "c": 8.021, "beta": 108.73}, "sites": [["K", "4g", 0, 0.1623, 0], ["Tl", "2c", 0, 0, 0.5], ["Tl", "4h", 0, 0.3232, 0.5], ["Ag", "2b", 0, 0.5, 0], ["Br", "4i", 0.2714, 0, 0.2501], ["Br", "8j", 0.2227, 0.3484, 0.2206]], "relaxed_in": "r²SCAN+rVV10", "starting_structure": "a calculated one from the Alexandria database"}, "ground_state": {"method": "r²SCAN+rVV10", "program": "dft", "energy_above_hull_meV_per_atom": 40, "magnetic_order": "none"}, "notes_on_the_results": {"notes": ["Every transition is moved up by 0.69 eV, which makes the least direct gap 3.61 eV, as in HSE06. The band gap in HSE06 is 3.48 eV, and without phonons nothing is absorbed between the two.", "The transition across r²SCAN+rVV10's least direct gap, at the zone-boundary point k = (0, 0, 0.5), is forbidden or nearly so: its Kane energy 2|p|²/m is under 0.01 eV. The first transition at that point whose mean Kane energy is 1 eV or more lies 0.31 eV higher.", "Direct absorption that is under 1 per μm, but can still matter in a thick piece, begins at the least direct gap of 3.61 eV.", "Some polarisation reaches 1 per μm at 3.89 eV, and at 4.11 eV all of them do, a spread of 0.22 eV. The first polarisation lies at 29° from c and the last at 4° from a, 76° apart.", "Up to 11 eV, the mean ε₂, smoothed by 0.1 eV, has peaks of 5.8 at 6.1 eV and 3.8 at 9.0 eV.", "Spin–orbit coupling, which is left out, narrows the least direct gap by 0.14 eV, and may move the onsets by as much."]}, "run_times": {"this_property": ["HSE06 single point with band energies (12 atoms, 3×3×3 k-mesh, bands at 8 k-points): 31 s on 16 vCPUs (Intel Xeon).", "r²SCAN+rVV10 single point with independent-particle optics (12 atoms, 45 k-points, 128 bands, k·p interpolation between the k-points): 85 s on 4 vCPUs (Intel Xeon).", "r²SCAN+rVV10 single point with independent-particle optics (12 atoms, 45 k-points, 1 k-point for the optics, 29 empty bands): 37 s on 4 vCPUs (Intel Xeon).", "Together these used 16 vCPU-minutes."]}}